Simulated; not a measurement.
{"formula": "Rb2MnF5", "space_group": "P4/mmm", "property": "relaxed structure and formation energy", "method": {"name": "r²SCAN+U (U = 1.7 eV on Mn)", "program": "dft", "known_error": "On oxides and halides with a U in our tests, it missed measured formation enthalpies by 0.03 eV per atom and volumes by 1% on average. Its competing phases and elements may have used any of our builds. Put on one zero, their energies agreed within 0.13 meV per atom in nine of ten, but about one magnetic run in fifty ended in another state."}, "notes": ["A learned potential took the relaxation's first steps, and DFT finished it. No distortion of lower symmetry was looked for, except any that an order of spins or orbitals brings, so the crystal may be unstable against one.", "The hull is built from a list of measured and predicted phases of these elements, in the same method. Most of those were relaxed by a learned potential and then loosely by DFT, which in a few left the potential's cell as it was.", "The energies of the metals with a U, and of O₂, F₂ and Cl₂, each have a shift that is fitted to measured formation enthalpies.", "In our tests on fluorides of Cr and Co, the method favoured the metal's higher valence by about 0.2 eV per metal atom, which bears on the energy above the hull.", "A label such as F1 counts that element's sites, in the structure's order.", "The formation energy is relative to bcc Rb, Mn's fitted energy and F₂'s fitted energy.", "Its gap is called direct or indirect in the zone of the magnetic cell, which is twice as large as the crystal's primitive cell and folds its bands.", "In our tests on five chlorides and bromides, the gap in r²SCAN with a U was up to 1.5 eV too narrow. We have tested no fluoride, whose gap may be several eV too narrow.", "r²SCAN+U can choose the wrong magnetic order, or give one to a crystal that really has none."], "caution": "Some of these results are doubtful; see the notes after them.", "values": {"formation_energy_eV_per_atom": -2.996, "energy_above_hull_meV_per_atom": 0, "band_gap_eV": 2.27, "gap_is_direct": false, "least_direct_gap_eV": 2.29, "density_g_per_cm3": 3.52, "volume_Å3_per_atom": 18.9, "magnetic_order": "antiferromagnetic", "kind_of_order_is_decided_in_this_method": true, "net_moment_μB_per_formula_unit": 0.0, "dimensions_of_bonding": 3, "is_polar": false, "nearest_neighbours_Å": {"Mn–F": 1.87, "Rb–F": 2.99}, "neighbours": {"Rb": "10 F (8 at 2.99 and 2 at 3.02 Å)", "Mn": "6 F (4 at 1.87 and 2 at 2.08 Å) [MnF₆ octahedron, uneven bonds]", "F1": "2 Mn at 2.08 Å (180° apart) and 4 Rb at 3.02 Å", "F2": "1 Mn at 1.87 Å and 4 Rb at 2.99 Å"}, "shortest_distances_of_other_pairs_Å": {"Rb–Mn": 3.66}, "lowest_mixture_of_other_formulas": [{"formula": "Rb3MnF6", "space_group": "I4_1/a", "share_of_atoms": 0.417, "formation_energy_eV_per_atom": -2.988, "structure_is_from": "our own calculations"}, {"formula": "Rb4Mn3F12", "space_group": "I4_1/amd", "share_of_atoms": 0.396, "formation_energy_eV_per_atom": -3.014, "structure_is_by_analogy": true}, {"formula": "Rb2MnF6", "space_group": "Fm-3m", "share_of_atoms": 0.188, "formation_energy_eV_per_atom": -2.939, "structure_is_from": "the Materials Project"}], "energy_above_that_mixture_meV_per_atom": -7}, "structure": {"cell": {"a": 6.032, "c": 4.155}, "sites": [["Rb", "2e", 0, 0.5, 0.5], ["Mn", "1a", 0, 0, 0], ["F", "1b", 0, 0, 0.5], ["F", "4j", 0.2187, 0.2187, 0]], "relaxed_in": "r²SCAN+U (U = 1.7 eV on Mn)", "before_relaxation": {"source": "a calculated one from the Materials Project", "space_group": "P4/mmm", "cell": {"a": 5.985, "c": 4.164}, "sites": [["Rb", "2e", 0, 0.5, 0.5], ["Mn", "1a", 0, 0, 0], ["F", "1b", 0, 0, 0.5], ["F", "4j", 0.2205, 0.2205, 0]]}}, "measured": ["The measured magnetic order is antiferromagnetic, by neutron diffraction, on a powder, at low temperature (Nunez and Roisnel, Journal of Solid State Chemistry, 1996).", "The measured ordered moment of its Mn atoms is 3.3 ± 0.1 μB, by neutron diffraction, on a powder (Nunez and Roisnel, Journal of Solid State Chemistry, 1996).", "The measured Néel temperature is 26 K, on a powder (Nunez and Roisnel, Journal of Solid State Chemistry, 1996).", "A real order can be non-collinear, or repeat over a longer distance than any of the few arrangements that are calculated.", "An ordered moment that is measured by neutrons includes the orbital part, and in an antiferromagnet is lowered by zero-point fluctuations of the spins, while a calculated one is the spin within a sphere."], "notes_on_the_results": {"notes": ["Through its 6 F, Mn shares corners with 2 Mn (Mn–F–Mn 180°). That count leaves out Rb.", "Another structure of this formula, one built by analogy with a form of Li₂MnF₅, in space group C2/c, lies 20 meV per atom above the crystal.", "The relaxed crystal is itself among the listed phases, one from the Materials Project, and the Materials Project or the COD lists a sample in its space group.", "Occupations of the d shells' natural orbitals, out of 1 for each spin, with U = 1.7 eV on Mn: Mn, majority 1.00 × 2, 0.99, 0.98, 0.36 and minority 0.22, 0.14, 0.09, 0.06 × 2.", "The electrons with a U may settle in several states, and this is the lowest that a search found in this cell."]}, "run_times": {"relaxation_and_ground_state": ["r²SCAN+U single point, 13 runs (spin-polarised): from 7 s (8 atoms, 54 k-points) to 17 s (16 atoms, 5×5×5 k-mesh) on 4 vCPUs (AMD EPYC), summing to 2.4 min.", "r²SCAN+U search for the lowest filling of the orbitals, 2 runs (spin-polarised, light settings): 6 s (16 atoms, 2×2×2 k-mesh) and 7 s (8 atoms, 16 k-points) on 4 vCPUs (AMD EPYC).", "r²SCAN+U relaxation (8 atoms, 54 k-points, spin-polarised, 6 steps): 12 s on 4 vCPUs (AMD EPYC).", "r²SCAN+U relaxation (16 atoms, 5×5×5 k-mesh, spin-polarised, 4 steps): 9 s on 16 vCPUs (AMD EPYC).", "r²SCAN+U single point with band energies, 2 runs (16 atoms, 5×5×5 k-mesh, spin-polarised): 9 s (bands at 29 k-points) and 11 s (bands at 38 k-points) on 16 vCPUs.", "Together these used 19 vCPU-minutes."]}}